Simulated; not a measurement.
{"formula": "La3Ga2Si", "space_group": "Pnma", "property": "Bader charges", "method": {"name": "r²SCAN, with Bader's analysis of the density", "program": "our DFT code", "known_error": "In our tests on over 100 crystals, our DFT code's and VASP's mean charges of an element differed by 0.01 e in the median, and by about 0.3 e at most, in perchlorates, where our DFT code's match a calculation with all the electrons."}, "notes": ["Sites are numbered by element in the order of the structure's list, and are given only where an element's atoms differ by 0.05 e or more.", "A Bader charge is not an oxidation state: in a salt it's usually smaller, and in an alloy it also counts how the atoms share the space.", "Our own script averages the atoms' charges, and gives any maximum of the density on a bond between two like atoms of a non-metal or metalloid to those atoms.", "Electrons between the atoms, as in an electride, count as an atom's unless the density has a maximum there."], "caution": "The crystal's structure or ground state is in some doubt; see the notes after the results.", "values": {"mean_charges_e": {"La": 1.21, "Ga": -1.21, "Si": -1.22}, "charges_of_unlike_sites_e": {"La1": 1.27, "La2": 1.17, "La3": 1.2, "Ga1": -1.39, "Ga2": -1.03}, "mean_basin_volumes_Å3": {"La": 27.4, "Ga": 30.3, "Si": 24.9}}, "structure": {"cell": {"a": 12.419, "b": 4.234, "c": 12.763}, "sites": [["La", "4c", 0.0717, 0.25, 0.1268], ["La", "4c", 0.1993, 0.25, 0.7939], ["La", "4c", 0.3866, 0.25, 0.0558], ["Ga", "4c", 0.3051, 0.25, 0.4861], ["Ga", "4c", 0.4642, 0.25, 0.8126], ["Si", "4c", 0.1367, 0.25, 0.3712]], "relaxed_in": "r²SCAN", "starting_structure": "a calculated one from the Alexandria database"}, "ground_state": {"method": "r²SCAN", "program": "our DFT code", "energy_above_hull_meV_per_atom": 80, "magnetic_order": "ferromagnetic", "kind_of_order_is_decided_in_this_method": false}, "notes_on_the_results": {"notes": ["The remaining notes are on the crystal's structure and ground state.", "The magnetic order is undecided, since a rougher run with opposed spins, which are slight within the atomic spheres, ended near or below parallel spins and wasn't followed up. DFT often gives a metal weak moments that the real one lacks, so this one's may not be real."]}, "run_times": {"this_property": ["Our DFT code, r²SCAN single point with Bader charges (24 atoms, 144 k-points, spin-polarised): 13 min on 32 vCPUs (Intel Xeon)."]}}